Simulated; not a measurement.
{"material": "amorphous InPrO₃ on GaN", "family": "amorphous insulators on GaN and silicon carbide", "design": {"channel": "GaN", "host": "In", "guest": "Pr", "share": 0.5, "nitrogen": 0}, "what": "one periodic stack of amorphous InPrO₃ and GaN(0001), with two interfaces", "formula": "Ga120In22Pr22H18N120O75", "method": "Quenched from the melt with the learned potential PET-MAD, and partly relaxed in r²SCAN (our DFT code) with the channel's inner planes held. The barriers use this stack's line-up, HSE06 edges for the channel, and dielectric-dependent PBE0 edges for the vibrating glass. The channel is two mirrored halves, whose backs are capped with hydrogen and face each other across a gap.", "check_against_measurements": {"summary": "Barriers for holes were compared with 18 photoemission values from three groups, mostly of simple oxides on GaN. A change of insulator within one group's values was 0.63 eV off, against 1.03 eV for predicting no change, but among the metal oxides alone it was hardly better than predicting no change. Barriers for electrons failed the same check (1.6 eV off, no better than no change), and oxynitrides, the interface's own dipole and the other properties are unchecked.", "properties": {"barrier for holes": {"bar": "missed, with an error in a change of 0.63 eV, where 0.5 was allowed and predicting no change gives 1.03", "least_change_taken_as_resolved": "0.65 eV"}}, "failed": {"barrier for electrons": "an error in a change of 1.63 eV, against a bar of 0.50 and 1.60 for predicting no change"}}, "known_limit": "Against 12 measured cases on GaN and SiC, ten of this method's conduction edges were within about 0.8 eV, as often high as low. MgO's was about 3 eV too low, and that of an oxide of Al and Ti 1.5 eV too high. So a change in the barrier for electrons between insulators was no better than predicting none. Where our DFT code holds a lanthanide's 4f shell in the core, it uses pslibrary's PAW files with an added f projector. That projector was set by agreement with VASP, so a repeat in VASP isn't wholly independent.", "caveats": ["The learned potential treated Pr as La. DFT has Pr with its 4f shell in the core, so the edges leave out any 4f levels.", "By our own rule, a cell is partly crystallised if its cations' strongest Bragg peak is over half a perfect crystal's. Glassy ones have 0.15 to 0.4 of it, and some lie between.", "The hybrid's gaps of these glasses can miss those of real films by about 2 eV either way. Silica's is 9.9 eV against a measured 8.9 (Afanas'ev and Stesmans, 2000), and MgO's barriers on GaN are 2.3 eV for holes and 0.1 for electrons, against a measured 1.2 and 2.8 (Supardan and colleagues, 2019)."], "quench_ps": 13.8, "partly_crystallised": false, "strongest_bragg_peak_of_the_cations": 0.488, "barriers_ev": {"electrons": -0.551, "holes": 1.227}, "r2scan_gap_at_one_k_point_ev": 1.687, "largest_force_left_ev_angstrom": 0.142, "structure_from_learned_potential": {"lattice_angstrom": [[9.567, 5.524, 0.0], [-9.567, 5.524, 0.0], [0.0, 0.0, 47.643]], "sites_fractional": [["Ga", 0.9989, 0.4999, 0.5808], ["Ga", 0.1658, 0.8321, 0.5884], ["Ga", 0.9952, 0.9961, 0.5892], ["Ga", 0.1702, 0.3323, 0.5885], ["Ga", 0.3323, 0.6608, 0.5888], ["Ga", 0.3266, 0.1624, 0.5881], ["Ga", 0.5028, 0.4949, 0.5889], ["Ga", 0.658, 0.825, 0.5897], ["Ga", 0.4982, 0.9969, 0.5884], ["Ga", 0.6658, 0.3297, 0.5892], ["Ga", 0.8359, 0.6685, 0.5884], ["Ga", 0.8264, 0.1589, 0.5894], ["N", 0.1669, 0.6655, 0.5745], ["N", 0.3311, 0.9977, 0.5751], ["N", 0.1608, 0.1634, 0.575], ["N", 0.336, 0.4967, 0.5753], ["N", 0.4948, 0.8291, 0.5749], ["N", 0.4981, 0.3267, 0.5752], ["N", 0.6673, 0.6632, 0.5753], ["N", 0.8275, 0.9939, 0.5757], ["N", 0.6652, 0.1643, 0.5752], ["N", 0.8309, 0.4982, 0.5748], ["N", 0.0008, 0.833, 0.575], ["N", 0.9987, 0.3306, 0.5762], ["Ga", 0.169, 0.6688, 0.5333], ["Ga", 0.3335, 0.0001, 0.5344], ["Ga", 0.1659, 0.1657, 0.5343], ["Ga", 0.3343, 0.4998, 0.5344], ["Ga", 0.5, 0.8332, 0.5344], ["Ga", 0.4996, 0.3325, 0.5345], ["Ga", 0.6664, 0.6666, 0.5346], ["Ga", 0.8323, 0.9985, 0.5348], ["Ga", 0.6663, 0.1663, 0.5345], ["Ga", 0.8308, 0.4997, 0.5334], ["Ga", 0.0003, 0.8337, 0.5343], ["Ga", 0.9998, 0.3308, 0.5338], ["N", 0.0, 0.5, 0.521], ["N", 0.1667, 0.8333, 0.521], ["N", 0.0, 0.0, 0.521], ["N", 0.1667, 0.3333, 0.521], ["N", 0.3333, 0.6667, 0.521], ["N", 0.3333, 0.1667, 0.521], ["N", 0.5, 0.5, 0.521], ["N", 0.6667, 0.8333, 0.521], ["N", 0.5, 0.0, 0.521], ["N", 0.6667, 0.3333, 0.521], ["N", 0.8333, 0.6667, 0.521], ["N", 0.8333, 0.1667, 0.521], ["Ga", 0.0, 0.5, 0.4799], ["Ga", 0.1667, 0.8333, 0.4799], ["Ga", 0.0, 0.0, 0.4799], ["Ga", 0.1667, 0.3333, 0.4799], ["Ga", 0.3333, 0.6667, 0.4799], ["Ga", 0.3333, 0.1667, 0.4799], ["Ga", 0.5, 0.5, 0.4799], ["Ga", 0.6667, 0.8333, 0.4799], ["Ga", 0.5, 0.0, 0.4799], ["Ga", 0.6667, 0.3333, 0.4799], ["Ga", 0.8333, 0.6667, 0.4799], ["Ga", 0.8333, 0.1667, 0.4799], ["N", 0.1667, 0.6667, 0.4665], ["N", 0.3333, 1.0, 0.4665], ["N", 0.1667, 0.1667, 0.4665], ["N", 0.3333, 0.5, 0.4665], ["N", 0.5, 0.8333, 0.4665], ["N", 0.5, 0.3333, 0.4665], ["N", 0.6667, 0.6667, 0.4665], ["N", 0.8333, 1.0, 0.4665], ["N", 0.6667, 0.1667, 0.4665], ["N", 0.8333, 0.5, 0.4665], ["N", 0.0, 0.8333, 0.4665], ["N", 1.0, 0.3333, 0.4665], ["Ga", 0.1667, 0.6667, 0.4254], ["Ga", 0.3333, 1.0, 0.4254], ["Ga", 0.1667, 0.1667, 0.4254], ["Ga", 0.3333, 0.5, 0.4254], ["Ga", 0.5, 0.8333, 0.4254], ["Ga", 0.5, 0.3333, 0.4254], ["Ga", 0.6667, 0.6667, 0.4254], ["Ga", 0.8333, 1.0, 0.4254], ["Ga", 0.6667, 0.1667, 0.4254], ["Ga", 0.8333, 0.5, 0.4254], ["Ga", 0.0, 0.8333, 0.4254], ["Ga", 1.0, 0.3333, 0.4254], ["N", 0.0, 0.5, 0.4119], ["N", 0.1667, 0.8333, 0.4119], ["N", 0.0, 0.0, 0.4119], ["N", 0.1667, 0.3333, 0.4119], ["N", 0.3333, 0.6667, 0.4119], ["N", 0.3333, 0.1667, 0.4119], ["N", 0.5, 0.5, 0.4119], ["N", 0.6667, 0.8333, 0.4119], ["N", 0.5, 0.0, 0.4119], ["N", 0.6667, 0.3333, 0.4119], ["N", 0.8333, 0.6667, 0.4119], ["N", 0.8333, 0.1667, 0.4119], ["Ga", 0.0, 0.5, 0.3709], ["Ga", 0.1667, 0.8333, 0.3709], ["Ga", 0.0, 0.0, 0.3709], ["Ga", 0.1667, 0.3333, 0.3709], ["Ga", 0.3333, 0.6667, 0.3709], ["Ga", 0.3333, 0.1667, 0.3709], ["Ga", 0.5, 0.5, 0.3709], ["Ga", 0.6667, 0.8333, 0.3709], ["Ga", 0.5, 0.0, 0.3709], ["Ga", 0.6667, 0.3333, 0.3709], ["Ga", 0.8333, 0.6667, 0.3709], ["Ga", 0.8333, 0.1667, 0.3709], ["N", 0.1667, 0.6667, 0.3574], ["N", 0.3333, 1.0, 0.3574], ["N", 0.1667, 0.1667, 0.3574], ["N", 0.3333, 0.5, 0.3574], ["N", 0.5, 0.8333, 0.3574], ["N", 0.5, 0.3333, 0.3574], ["N", 0.6667, 0.6667, 0.3574], ["N", 0.8333, 1.0, 0.3574], ["N", 0.6667, 0.1667, 0.3574], ["N", 0.8333, 0.5, 0.3574], ["N", 0.0, 0.8333, 0.3574], ["N", 1.0, 0.3333, 0.3574], ["H", 0.3333, 1.0, 0.336], ["H", 0.1667, 0.1667, 0.336], ["H", 0.3333, 0.5, 0.336], ["H", 0.5, 0.8333, 0.336], ["H", 0.6667, 0.6667, 0.336], ["H", 0.6667, 0.1667, 0.336], ["H", 0.8333, 0.5, 0.336], ["H", 0.0, 0.8333, 0.336], ["H", 1.0, 0.3333, 0.336], ["Ga", 0.9972, 0.4986, 0.9991], ["Ga", 0.1716, 0.8338, 0.0005], ["Ga", 0.0008, 0.0048, 0.002], ["Ga", 0.1799, 0.3341, 0.0016], ["Ga", 0.3217, 0.6575, 0.0008], ["Ga", 0.3299, 0.1608, 0.9985], ["Ga", 0.5075, 0.5139, 0.0005], ["Ga", 0.6748, 0.8365, 0.0015], ["Ga", 0.5017, 0.0032, 0.9998], ["Ga", 0.662, 0.3406, 0.9986], ["Ga", 0.8452, 0.6737, 0.9983], ["Ga", 0.8361, 0.1725, 0.0003], ["N", 0.1607, 0.6638, 0.0143], ["N", 0.3365, 0.0007, 0.0138], ["N", 0.17, 0.1656, 0.0148], ["N", 0.3389, 0.5041, 0.0149], ["N", 0.499, 0.8299, 0.0117], ["N", 0.4938, 0.3364, 0.0125], ["N", 0.6778, 0.6722, 0.0139], ["N", 0.8338, 0.006, 0.0145], ["N", 0.6686, 0.1736, 0.0126], ["N", 0.8329, 0.5015, 0.0126], ["N", 0.0065, 0.8389, 0.0137], ["N", 0.0074, 0.3362, 0.0127], ["Ga", 0.1655, 0.6661, 0.0548], ["Ga", 0.3337, 0.0005, 0.0545], ["Ga", 0.1679, 0.1665, 0.055], ["Ga", 0.3344, 0.5007, 0.0552], ["Ga", 0.4996, 0.8328, 0.0538], ["Ga", 0.4987, 0.3332, 0.0537], ["Ga", 0.6685, 0.667, 0.0546], ["Ga", 0.8336, 0.0012, 0.0551], ["Ga", 0.6669, 0.168, 0.0539], ["Ga", 0.8331, 0.5002, 0.0538], ["Ga", 0.0007, 0.8335, 0.0544], ["Ga", 0.0012, 0.3341, 0.0541], ["N", 0.0, 0.5, 0.0679], ["N", 0.1667, 0.8333, 0.0679], ["N", 0.0, 0.0, 0.0679], ["N", 0.1667, 0.3333, 0.0679], ["N", 0.3333, 0.6667, 0.0679], ["N", 0.3333, 0.1667, 0.0679], ["N", 0.5, 0.5, 0.0679], ["N", 0.6667, 0.8333, 0.0679], ["N", 0.5, 0.0, 0.0679], ["N", 0.6667, 0.3333, 0.0679], ["N", 0.8333, 0.6667, 0.0679], ["N", 0.8333, 0.1667, 0.0679], ["Ga", 0.0, 0.5, 0.109], ["Ga", 0.1667, 0.8333, 0.109], ["Ga", 0.0, 0.0, 0.109], ["Ga", 0.1667, 0.3333, 0.109], ["Ga", 0.3333, 0.6667, 0.109], ["Ga", 0.3333, 0.1667, 0.109], ["Ga", 0.5, 0.5, 0.109], ["Ga", 0.6667, 0.8333, 0.109], ["Ga", 0.5, 0.0, 0.109], ["Ga", 0.6667, 0.3333, 0.109], ["Ga", 0.8333, 0.6667, 0.109], ["Ga", 0.8333, 0.1667, 0.109], ["N", 0.1667, 0.6667, 0.1225], ["N", 0.3333, 1.0, 0.1225], ["N", 0.1667, 0.1667, 0.1225], ["N", 0.3333, 0.5, 0.1225], ["N", 0.5, 0.8333, 0.1225], ["N", 0.5, 0.3333, 0.1225], ["N", 0.6667, 0.6667, 0.1225], ["N", 0.8333, 1.0, 0.1225], ["N", 0.6667, 0.1667, 0.1225], ["N", 0.8333, 0.5, 0.1225], ["N", 0.0, 0.8333, 0.1225], ["N", 1.0, 0.3333, 0.1225], ["Ga", 0.1667, 0.6667, 0.1635], ["Ga", 0.3333, 1.0, 0.1635], ["Ga", 0.1667, 0.1667, 0.1635], ["Ga", 0.3333, 0.5, 0.1635], ["Ga", 0.5, 0.8333, 0.1635], ["Ga", 0.5, 0.3333, 0.1635], ["Ga", 0.6667, 0.6667, 0.1635], ["Ga", 0.8333, 1.0, 0.1635], ["Ga", 0.6667, 0.1667, 0.1635], ["Ga", 0.8333, 0.5, 0.1635], ["Ga", 0.0, 0.8333, 0.1635], ["Ga", 1.0, 0.3333, 0.1635], ["N", 0.0, 0.5, 0.177], ["N", 0.1667, 0.8333, 0.177], ["N", 0.0, 0.0, 0.177], ["N", 0.1667, 0.3333, 0.177], ["N", 0.3333, 0.6667, 0.177], ["N", 0.3333, 0.1667, 0.177], ["N", 0.5, 0.5, 0.177], ["N", 0.6667, 0.8333, 0.177], ["N", 0.5, 0.0, 0.177], ["N", 0.6667, 0.3333, 0.177], ["N", 0.8333, 0.6667, 0.177], ["N", 0.8333, 0.1667, 0.177], ["Ga", 0.0, 0.5, 0.2181], ["Ga", 0.1667, 0.8333, 0.2181], ["Ga", 0.0, 0.0, 0.2181], ["Ga", 0.1667, 0.3333, 0.2181], ["Ga", 0.3333, 0.6667, 0.2181], ["Ga", 0.3333, 0.1667, 0.2181], ["Ga", 0.5, 0.5, 0.2181], ["Ga", 0.6667, 0.8333, 0.2181], ["Ga", 0.5, 0.0, 0.2181], ["Ga", 0.6667, 0.3333, 0.2181], ["Ga", 0.8333, 0.6667, 0.2181], ["Ga", 0.8333, 0.1667, 0.2181], ["N", 0.1667, 0.6667, 0.2315], ["N", 0.3333, 1.0, 0.2315], ["N", 0.1667, 0.1667, 0.2315], ["N", 0.3333, 0.5, 0.2315], ["N", 0.5, 0.8333, 0.2315], ["N", 0.5, 0.3333, 0.2315], ["N", 0.6667, 0.6667, 0.2315], ["N", 0.8333, 1.0, 0.2315], ["N", 0.6667, 0.1667, 0.2315], ["N", 0.8333, 0.5, 0.2315], ["N", 0.0, 0.8333, 0.2315], ["N", 1.0, 0.3333, 0.2315], ["H", 0.3333, 1.0, 0.2529], ["H", 0.1667, 0.1667, 0.2529], ["H", 0.3333, 0.5, 0.2529], ["H", 0.5, 0.8333, 0.2529], ["H", 0.6667, 0.6667, 0.2529], ["H", 0.6667, 0.1667, 0.2529], ["H", 0.8333, 0.5, 0.2529], ["H", 0.0, 0.8333, 0.2529], ["H", 1.0, 0.3333, 0.2529], ["O", 0.1655, 0.8148, 0.6269], ["Pr", 0.7708, 0.2615, 0.699], ["O", 0.0736, 0.5636, 0.8019], ["O", 0.5388, 0.7089, 0.8979], ["O", 0.3687, 0.7871, 0.7909], ["O", 0.0673, 0.2902, 0.7934], ["O", 0.4973, 0.1563, 0.8914], ["O", 0.2257, 0.9496, 0.773], ["O", 0.5136, 0.4801, 0.627], ["O", 0.9938, 0.1888, 0.6754], ["O", 0.4304, 0.2391, 0.7743], ["O", 0.6696, 0.0024, 0.9151], ["O", 0.875, 0.8038, 0.7409], ["In", 0.0576, 0.3448, 0.9455], ["Pr", 0.6445, 0.2246, 0.8532], ["Pr", 0.2484, 0.2224, 0.8652], ["O", 0.1795, 0.1532, 0.7359], ["O", 0.3076, 0.6389, 0.6266], ["In", 0.5079, 0.4246, 0.796], ["O", 0.802, 0.1199, 0.8628], ["O", 0.1865, 0.828, 0.962], ["Pr", 0.1068, 0.9451, 0.9361], ["O", 0.5249, 0.9872, 0.8375], ["O", 0.8812, 0.7034, 0.9602], ["In", 0.016, 0.8174, 0.6525], ["Pr", 0.5838, 0.5674, 0.8664], ["In", 0.3366, 0.8191, 0.6472], ["Pr", 0.7537, 0.5977, 0.7171], ["O", 0.678, 0.3372, 0.6277], ["O", 0.7038, 0.8177, 0.8434], ["O", 0.97, 0.4466, 0.6735], ["In", 0.3089, 0.5758, 0.8883], ["In", 0.1799, 0.7858, 0.8006], ["O", 0.5203, 0.5195, 0.7354], ["In", 0.0798, 0.5827, 0.7075], ["O", 0.407, 0.7446, 0.6805], ["O", 0.2962, 0.3122, 0.6837], ["Pr", 0.1219, 0.9032, 0.7219], ["O", 0.8432, 0.8622, 0.9071], ["In", 0.9998, 0.3309, 0.6453], ["O", 0.0014, 0.0265, 0.964], ["Pr", 0.9936, 0.8492, 0.8586], ["O", 0.2331, 0.7651, 0.7269], ["In", 0.8544, 0.5415, 0.8998], ["O", 0.0355, 0.7205, 0.9055], ["O", 0.9113, 0.2109, 0.7307], ["Pr", 0.9248, 0.3563, 0.7688], ["In", 0.1521, 0.1572, 0.6533], ["O", 0.5126, 0.0028, 0.9615], ["Pr", 0.7788, 0.9449, 0.6585], ["O", 0.3123, 0.7522, 0.9073], ["In", 0.8506, 0.0239, 0.9381], ["Pr", 0.428, 0.2896, 0.7241], ["O", 0.6725, 0.024, 0.6912], ["Pr", 0.4914, 0.0396, 0.7727], ["O", 0.9844, 0.7028, 0.6911], ["O", 0.5201, 0.1303, 0.7261], ["O", 0.3665, 0.4195, 0.893], ["O", 0.3671, 0.6276, 0.8453], ["In", 0.6943, 0.5146, 0.6495], ["O", 0.9842, 0.4795, 0.9596], ["O", 0.1221, 0.3474, 0.8532], ["O", 0.8592, 0.6654, 0.6267], ["Pr", 0.1716, 0.1265, 0.7857], ["In", 0.1357, 0.6546, 0.9372], ["O", 0.7023, 0.8478, 0.9622], ["In", 0.4516, 0.9179, 0.7065], ["O", 0.4913, 0.9992, 0.6268], ["O", 0.2189, 0.3391, 0.9636], ["O", 0.6287, 0.8031, 0.6272], ["O", 0.0727, 0.0658, 0.8344], ["O", 0.3049, 0.1543, 0.6266], ["In", 0.1134, 0.2722, 0.7123], ["O", 0.6629, 0.5225, 0.9096], ["O", 0.832, 0.1588, 0.6277], ["Pr", 0.4775, 0.1688, 0.6533], ["O", 0.2829, 0.6272, 0.9627], ["In", 0.708, 0.9112, 0.8818], ["O", 0.9879, 0.9825, 0.6278], ["O", 0.1108, 0.4771, 0.9082], ["O", 0.1837, 0.8323, 0.8428], ["O", 0.6256, 0.7749, 0.7843], ["Pr", 0.4274, 0.5671, 0.6603], ["In", 0.7159, 0.6872, 0.9387], ["Pr", 0.4844, 0.7979, 0.943], ["O", 0.7194, 0.5442, 0.7892], ["O", 0.5316, 0.8818, 0.7426], ["In", 0.9682, 0.2935, 0.8836], ["O", 0.6282, 0.3493, 0.9609], ["In", 0.2007, 0.4776, 0.8179], ["O", 0.1711, 0.3344, 0.6276], ["Pr", 0.4207, 0.3525, 0.9392], ["O", 0.1835, 0.0115, 0.8869], ["O", 0.6809, 0.6666, 0.676], ["Pr", 0.3956, 0.6407, 0.7527], ["Pr", 0.8803, 0.1083, 0.8183], ["O", 0.8782, 0.4638, 0.7302], ["O", 0.7366, 0.1131, 0.7778], ["O", 0.3131, 0.1376, 0.9597], ["Pr", 0.7731, 0.9763, 0.7443], ["O", 0.9242, 0.9916, 0.7824], ["O", 0.524, 0.5632, 0.9618], ["Pr", 0.6458, 0.1928, 0.9335], ["O", 0.331, 0.9628, 0.6787], ["O", 0.967, 0.7578, 0.8085], ["In", 0.8125, 0.7679, 0.7848], ["O", 0.8095, 0.3412, 0.8927], ["Pr", 0.3445, 0.9241, 0.8766], ["In", 0.8714, 0.5419, 0.8178], ["O", 0.629, 0.3745, 0.6857], ["O", 0.0159, 0.1864, 0.9133], ["O", 0.3605, 0.4864, 0.792], ["O", 0.8038, 0.3316, 0.8159], ["O", 0.8488, 0.1892, 0.9607], ["O", 0.8119, 0.5807, 0.8573], ["In", 0.521, 0.8013, 0.8202], ["O", 0.0621, 0.9793, 0.6804], ["O", 0.179, 0.4754, 0.726], ["O", 0.4754, 0.3492, 0.8384]]}, "structure_after_r2scan": {"lattice_angstrom": [[9.567, 5.524, 0.0], [-9.567, 5.524, 0.0], [0.0, 0.0, 47.643]], "sites_fractional": [["Ga", 0.9987, 0.4999, 0.5812], ["Ga", 0.1655, 0.8314, 0.5889], ["Ga", 0.9945, 0.9955, 0.59], ["Ga", 0.1688, 0.332, 0.5894], ["Ga", 0.3322, 0.6596, 0.589], ["Ga", 0.3257, 0.1624, 0.5886], ["Ga", 0.5022, 0.4943, 0.5891], ["Ga", 0.6576, 0.825, 0.5904], ["Ga", 0.4983, 0.9963, 0.5884], ["Ga", 0.6661, 0.3293, 0.5893], ["Ga", 0.8356, 0.6685, 0.589], ["Ga", 0.8256, 0.1573, 0.5899], ["N", 0.1671, 0.6653, 0.5747], ["N", 0.3305, 0.9977, 0.5754], ["N", 0.1599, 0.1632, 0.5755], ["N", 0.3348, 0.4951, 0.5755], ["N", 0.4945, 0.8284, 0.575], ["N", 0.4978, 0.3261, 0.5754], ["N", 0.6671, 0.6632, 0.5757], ["N", 0.8275, 0.9933, 0.576], ["N", 0.6655, 0.1639, 0.5753], ["N", 0.8307, 0.4986, 0.575], ["N", 0.0007, 0.8328, 0.5755], ["N", 0.9976, 0.3297, 0.5766], ["Ga", 0.1691, 0.6689, 0.5336], ["Ga", 0.3334, 0.0002, 0.5346], ["Ga", 0.1656, 0.1657, 0.5346], ["Ga", 0.3341, 0.4995, 0.5346], ["Ga", 0.5, 0.8331, 0.5346], ["Ga", 0.4994, 0.3323, 0.5347], ["Ga", 0.6665, 0.6667, 0.5349], ["Ga", 0.8323, 0.9983, 0.5351], ["Ga", 0.6663, 0.1662, 0.5346], ["Ga", 0.8307, 0.5, 0.5336], ["Ga", 0.0002, 0.8338, 0.5346], ["Ga", 0.9997, 0.3306, 0.5341], ["N", 0.0, 0.5, 0.521], ["N", 0.1667, 0.8333, 0.521], ["N", 0.0, 0.0, 0.521], ["N", 0.1667, 0.3333, 0.521], ["N", 0.3333, 0.6667, 0.521], ["N", 0.3333, 0.1667, 0.521], ["N", 0.5, 0.5, 0.521], ["N", 0.6667, 0.8333, 0.521], ["N", 0.5, 0.0, 0.521], ["N", 0.6667, 0.3333, 0.521], ["N", 0.8333, 0.6667, 0.521], ["N", 0.8333, 0.1667, 0.521], ["Ga", 0.0, 0.5, 0.4799], ["Ga", 0.1667, 0.8333, 0.4799], ["Ga", 0.0, 0.0, 0.4799], ["Ga", 0.1667, 0.3333, 0.4799], ["Ga", 0.3333, 0.6667, 0.4799], ["Ga", 0.3333, 0.1667, 0.4799], ["Ga", 0.5, 0.5, 0.4799], ["Ga", 0.6667, 0.8333, 0.4799], ["Ga", 0.5, 0.0, 0.4799], ["Ga", 0.6667, 0.3333, 0.4799], ["Ga", 0.8333, 0.6667, 0.4799], ["Ga", 0.8333, 0.1667, 0.4799], ["N", 0.1667, 0.6667, 0.4665], ["N", 0.3333, 1.0, 0.4665], ["N", 0.1667, 0.1667, 0.4665], ["N", 0.3333, 0.5, 0.4665], ["N", 0.5, 0.8333, 0.4665], ["N", 0.5, 0.3333, 0.4665], ["N", 0.6667, 0.6667, 0.4665], ["N", 0.8333, 1.0, 0.4665], ["N", 0.6667, 0.1667, 0.4665], ["N", 0.8333, 0.5, 0.4665], ["N", 0.0, 0.8333, 0.4665], ["N", 1.0, 0.3333, 0.4665], ["Ga", 0.1667, 0.6667, 0.4254], ["Ga", 0.3333, 1.0, 0.4254], ["Ga", 0.1667, 0.1667, 0.4254], ["Ga", 0.3333, 0.5, 0.4254], ["Ga", 0.5, 0.8333, 0.4254], ["Ga", 0.5, 0.3333, 0.4254], ["Ga", 0.6667, 0.6667, 0.4254], ["Ga", 0.8333, 1.0, 0.4254], ["Ga", 0.6667, 0.1667, 0.4254], ["Ga", 0.8333, 0.5, 0.4254], ["Ga", 0.0, 0.8333, 0.4254], ["Ga", 1.0, 0.3333, 0.4254], ["N", 0.0, 0.5, 0.4119], ["N", 0.1667, 0.8333, 0.4119], ["N", 0.0, 0.0, 0.4119], ["N", 0.1667, 0.3333, 0.4119], ["N", 0.3333, 0.6667, 0.4119], ["N", 0.3333, 0.1667, 0.4119], ["N", 0.5, 0.5, 0.4119], ["N", 0.6667, 0.8333, 0.4119], ["N", 0.5, 0.0, 0.4119], ["N", 0.6667, 0.3333, 0.4119], ["N", 0.8333, 0.6667, 0.4119], ["N", 0.8333, 0.1667, 0.4119], ["Ga", 0.0, 0.5, 0.3709], ["Ga", 0.1667, 0.8333, 0.3709], ["Ga", 0.0, 0.0, 0.3709], ["Ga", 0.1667, 0.3333, 0.3709], ["Ga", 0.3333, 0.6667, 0.3709], ["Ga", 0.3333, 0.1667, 0.3709], ["Ga", 0.5, 0.5, 0.3709], ["Ga", 0.6667, 0.8333, 0.3709], ["Ga", 0.5, 0.0, 0.3709], ["Ga", 0.6667, 0.3333, 0.3709], ["Ga", 0.8333, 0.6667, 0.3709], ["Ga", 0.8333, 0.1667, 0.3709], ["N", 0.1667, 0.6667, 0.3574], ["N", 0.3333, 1.0, 0.3574], ["N", 0.1667, 0.1667, 0.3574], ["N", 0.3333, 0.5, 0.3574], ["N", 0.5, 0.8333, 0.3574], ["N", 0.5, 0.3333, 0.3574], ["N", 0.6667, 0.6667, 0.3574], ["N", 0.8333, 1.0, 0.3574], ["N", 0.6667, 0.1667, 0.3574], ["N", 0.8333, 0.5, 0.3574], ["N", 0.0, 0.8333, 0.3574], ["N", 1.0, 0.3333, 0.3574], ["H", 0.3333, 1.0, 0.336], ["H", 0.1667, 0.1667, 0.336], ["H", 0.3333, 0.5, 0.336], ["H", 0.5, 0.8333, 0.336], ["H", 0.6667, 0.6667, 0.336], ["H", 0.6667, 0.1667, 0.336], ["H", 0.8333, 0.5, 0.336], ["H", 0.0, 0.8333, 0.336], ["H", 1.0, 0.3333, 0.336], ["Ga", 0.998, 0.5001, 0.9995], ["Ga", 0.1718, 0.8347, 0.0004], ["Ga", 0.0003, 0.0065, 0.0018], ["Ga", 0.1813, 0.3358, 0.0018], ["Ga", 0.3233, 0.6602, 0.0011], ["Ga", 0.3294, 0.161, 0.9981], ["Ga", 0.5077, 0.5156, 0.0005], ["Ga", 0.6751, 0.8378, 0.0012], ["Ga", 0.5016, 0.0029, 0.9996], ["Ga", 0.6614, 0.3413, 0.9986], ["Ga", 0.8454, 0.6751, 0.9982], ["Ga", 0.835, 0.1728, 1.0], ["N", 0.1615, 0.6654, 0.0145], ["N", 0.3371, 0.0017, 0.0137], ["N", 0.1702, 0.1663, 0.0147], ["N", 0.3397, 0.5061, 0.0151], ["N", 0.5002, 0.8313, 0.012], ["N", 0.4933, 0.3373, 0.0124], ["N", 0.6785, 0.6738, 0.0138], ["N", 0.8334, 0.0071, 0.0144], ["N", 0.6681, 0.1743, 0.0125], ["N", 0.8329, 0.5027, 0.0125], ["N", 0.0068, 0.8406, 0.0135], ["N", 0.0074, 0.3363, 0.0126], ["Ga", 0.1655, 0.6664, 0.0548], ["Ga", 0.3337, 0.0007, 0.0543], ["Ga", 0.1678, 0.1665, 0.0549], ["Ga", 0.3345, 0.5009, 0.0552], ["Ga", 0.4999, 0.8331, 0.0538], ["Ga", 0.4983, 0.3333, 0.0536], ["Ga", 0.6687, 0.6673, 0.0545], ["Ga", 0.8334, 0.0013, 0.0549], ["Ga", 0.6668, 0.1681, 0.0538], ["Ga", 0.833, 0.5005, 0.0537], ["Ga", 0.0008, 0.8338, 0.0542], ["Ga", 0.0011, 0.3339, 0.054], ["N", 0.0, 0.5, 0.0679], ["N", 0.1667, 0.8333, 0.0679], ["N", 0.0, 0.0, 0.0679], ["N", 0.1667, 0.3333, 0.0679], ["N", 0.3333, 0.6667, 0.0679], ["N", 0.3333, 0.1667, 0.0679], ["N", 0.5, 0.5, 0.0679], ["N", 0.6667, 0.8333, 0.0679], ["N", 0.5, 0.0, 0.0679], ["N", 0.6667, 0.3333, 0.0679], ["N", 0.8333, 0.6667, 0.0679], ["N", 0.8333, 0.1667, 0.0679], ["Ga", 0.0, 0.5, 0.109], ["Ga", 0.1667, 0.8333, 0.109], ["Ga", 0.0, 0.0, 0.109], ["Ga", 0.1667, 0.3333, 0.109], ["Ga", 0.3333, 0.6667, 0.109], ["Ga", 0.3333, 0.1667, 0.109], ["Ga", 0.5, 0.5, 0.109], ["Ga", 0.6667, 0.8333, 0.109], ["Ga", 0.5, 0.0, 0.109], ["Ga", 0.6667, 0.3333, 0.109], ["Ga", 0.8333, 0.6667, 0.109], ["Ga", 0.8333, 0.1667, 0.109], ["N", 0.1667, 0.6667, 0.1225], ["N", 0.3333, 1.0, 0.1225], ["N", 0.1667, 0.1667, 0.1225], ["N", 0.3333, 0.5, 0.1225], ["N", 0.5, 0.8333, 0.1225], ["N", 0.5, 0.3333, 0.1225], ["N", 0.6667, 0.6667, 0.1225], ["N", 0.8333, 1.0, 0.1225], ["N", 0.6667, 0.1667, 0.1225], ["N", 0.8333, 0.5, 0.1225], ["N", 0.0, 0.8333, 0.1225], ["N", 1.0, 0.3333, 0.1225], ["Ga", 0.1667, 0.6667, 0.1635], ["Ga", 0.3333, 1.0, 0.1635], ["Ga", 0.1667, 0.1667, 0.1635], ["Ga", 0.3333, 0.5, 0.1635], ["Ga", 0.5, 0.8333, 0.1635], ["Ga", 0.5, 0.3333, 0.1635], ["Ga", 0.6667, 0.6667, 0.1635], ["Ga", 0.8333, 1.0, 0.1635], ["Ga", 0.6667, 0.1667, 0.1635], ["Ga", 0.8333, 0.5, 0.1635], ["Ga", 0.0, 0.8333, 0.1635], ["Ga", 1.0, 0.3333, 0.1635], ["N", 0.0, 0.5, 0.177], ["N", 0.1667, 0.8333, 0.177], ["N", 0.0, 0.0, 0.177], ["N", 0.1667, 0.3333, 0.177], ["N", 0.3333, 0.6667, 0.177], ["N", 0.3333, 0.1667, 0.177], ["N", 0.5, 0.5, 0.177], ["N", 0.6667, 0.8333, 0.177], ["N", 0.5, 0.0, 0.177], ["N", 0.6667, 0.3333, 0.177], ["N", 0.8333, 0.6667, 0.177], ["N", 0.8333, 0.1667, 0.177], ["Ga", 0.0, 0.5, 0.2181], ["Ga", 0.1667, 0.8333, 0.2181], ["Ga", 0.0, 0.0, 0.2181], ["Ga", 0.1667, 0.3333, 0.2181], ["Ga", 0.3333, 0.6667, 0.2181], ["Ga", 0.3333, 0.1667, 0.2181], ["Ga", 0.5, 0.5, 0.2181], ["Ga", 0.6667, 0.8333, 0.2181], ["Ga", 0.5, 0.0, 0.2181], ["Ga", 0.6667, 0.3333, 0.2181], ["Ga", 0.8333, 0.6667, 0.2181], ["Ga", 0.8333, 0.1667, 0.2181], ["N", 0.1667, 0.6667, 0.2315], ["N", 0.3333, 1.0, 0.2315], ["N", 0.1667, 0.1667, 0.2315], ["N", 0.3333, 0.5, 0.2315], ["N", 0.5, 0.8333, 0.2315], ["N", 0.5, 0.3333, 0.2315], ["N", 0.6667, 0.6667, 0.2315], ["N", 0.8333, 1.0, 0.2315], ["N", 0.6667, 0.1667, 0.2315], ["N", 0.8333, 0.5, 0.2315], ["N", 0.0, 0.8333, 0.2315], ["N", 1.0, 0.3333, 0.2315], ["H", 0.3333, 1.0, 0.2529], ["H", 0.1667, 0.1667, 0.2529], ["H", 0.3333, 0.5, 0.2529], ["H", 0.5, 0.8333, 0.2529], ["H", 0.6667, 0.6667, 0.2529], ["H", 0.6667, 0.1667, 0.2529], ["H", 0.8333, 0.5, 0.2529], ["H", 0.0, 0.8333, 0.2529], ["H", 1.0, 0.3333, 0.2529], ["O", 0.1644, 0.8115, 0.6274], ["Pr", 0.7618, 0.2551, 0.7021], ["O", 0.0677, 0.5579, 0.8035], ["O", 0.5377, 0.7055, 0.8976], ["O", 0.3679, 0.7944, 0.7932], ["O", 0.0482, 0.2795, 0.7968], ["O", 0.4945, 0.1582, 0.8917], ["O", 0.2152, 0.9486, 0.7735], ["O", 0.5118, 0.4791, 0.6272], ["O", 0.9891, 0.1846, 0.6766], ["O", 0.4235, 0.2337, 0.7742], ["O", 0.6666, 0.0042, 0.914], ["O", 0.8591, 0.7994, 0.7398], ["In", 0.0555, 0.3427, 0.9464], ["Pr", 0.6561, 0.2076, 0.8565], ["Pr", 0.2573, 0.2233, 0.8655], ["O", 0.1734, 0.1518, 0.7358], ["O", 0.3086, 0.6367, 0.6269], ["In", 0.5028, 0.421, 0.7956], ["O", 0.8196, 0.1282, 0.8628], ["O", 0.1844, 0.829, 0.9619], ["Pr", 0.0999, 0.9431, 0.9366], ["O", 0.5407, 0.9561, 0.8492], ["O", 0.881, 0.7062, 0.9601], ["In", 0.0169, 0.8161, 0.6534], ["Pr", 0.5868, 0.5652, 0.8668], ["In", 0.3383, 0.8173, 0.6472], ["Pr", 0.7438, 0.589, 0.7174], ["O", 0.6803, 0.3376, 0.6278], ["O", 0.7206, 0.8211, 0.8427], ["O", 0.96, 0.4365, 0.6761], ["In", 0.3072, 0.5666, 0.887], ["In", 0.1719, 0.7835, 0.8015], ["O", 0.5125, 0.5123, 0.736], ["In", 0.0697, 0.5803, 0.7094], ["O", 0.3905, 0.7316, 0.6818], ["O", 0.2917, 0.3189, 0.6845], ["Pr", 0.1023, 0.8986, 0.7246], ["O", 0.8397, 0.8631, 0.9062], ["In", 0.9919, 0.3264, 0.6466], ["O", 0.9969, 0.0295, 0.9639], ["Pr", 0.9906, 0.8551, 0.8596], ["O", 0.2211, 0.7682, 0.7276], ["In", 0.8572, 0.5423, 0.9006], ["O", 0.0394, 0.7245, 0.9054], ["O", 0.9035, 0.2081, 0.7335], ["Pr", 0.9053, 0.3453, 0.7726], ["In", 0.1502, 0.1576, 0.6543], ["O", 0.5123, 0.9991, 0.9613], ["Pr", 0.7805, 0.946, 0.6592], ["O", 0.3139, 0.7458, 0.9065], ["In", 0.8468, 0.0237, 0.9366], ["Pr", 0.4181, 0.2814, 0.724], ["O", 0.6745, 0.0127, 0.6944], ["Pr", 0.4764, 0.0329, 0.7716], ["O", 0.9738, 0.6982, 0.692], ["O", 0.5212, 0.1298, 0.7263], ["O", 0.3717, 0.416, 0.8943], ["O", 0.3805, 0.6138, 0.8438], ["In", 0.6912, 0.5122, 0.6497], ["O", 0.9893, 0.4833, 0.9604], ["O", 0.1475, 0.3722, 0.8575], ["O", 0.8577, 0.6657, 0.6276], ["Pr", 0.1688, 0.135, 0.7861], ["In", 0.1397, 0.656, 0.9372], ["O", 0.7015, 0.8489, 0.9618], ["In", 0.4438, 0.9094, 0.7067], ["O", 0.4917, 0.9988, 0.6268], ["O", 0.2224, 0.3442, 0.9639], ["O", 0.628, 0.8071, 0.6277], ["O", 0.0743, 0.073, 0.8344], ["O", 0.3031, 0.1565, 0.6271], ["In", 0.1039, 0.2725, 0.7138], ["O", 0.6638, 0.52, 0.9101], ["O", 0.8291, 0.1528, 0.6284], ["Pr", 0.4771, 0.169, 0.6526], ["O", 0.2882, 0.6351, 0.9632], ["In", 0.6872, 0.9082, 0.8794], ["O", 0.9863, 0.9821, 0.6288], ["O", 0.1126, 0.4777, 0.9095], ["O", 0.1923, 0.8535, 0.8424], ["O", 0.6195, 0.7678, 0.7844], ["Pr", 0.4178, 0.5569, 0.661], ["In", 0.7165, 0.6892, 0.9378], ["Pr", 0.4867, 0.796, 0.942], ["O", 0.7137, 0.5428, 0.7895], ["O", 0.5177, 0.8726, 0.7434], ["In", 0.9773, 0.2975, 0.8844], ["O", 0.6262, 0.3483, 0.9611], ["In", 0.1963, 0.4697, 0.8182], ["O", 0.1651, 0.3331, 0.6286], ["Pr", 0.4216, 0.3552, 0.9394], ["O", 0.18, 0.0148, 0.889], ["O", 0.6692, 0.6564, 0.6766], ["Pr", 0.3891, 0.6312, 0.7531], ["Pr", 0.8659, 0.0799, 0.8182], ["O", 0.8671, 0.4597, 0.7326], ["O", 0.7206, 0.1011, 0.7809], ["O", 0.31, 0.1363, 0.9594], ["Pr", 0.7596, 0.971, 0.7449], ["O", 0.9245, 0.9843, 0.7809], ["O", 0.5252, 0.5659, 0.9619], ["Pr", 0.6403, 0.1901, 0.9335], ["O", 0.3388, 0.9656, 0.6781], ["O", 0.9621, 0.7548, 0.8097], ["In", 0.8096, 0.7636, 0.7846], ["O", 0.812, 0.3398, 0.8939], ["Pr", 0.3345, 0.9226, 0.8795], ["In", 0.8619, 0.5409, 0.8193], ["O", 0.6193, 0.3651, 0.6862], ["O", 0.0185, 0.188, 0.9143], ["O", 0.339, 0.4618, 0.7895], ["O", 0.7818, 0.3303, 0.8165], ["O", 0.8427, 0.1888, 0.9603], ["O", 0.8174, 0.5903, 0.859], ["In", 0.519, 0.7929, 0.8206], ["O", 0.066, 0.9796, 0.6812], ["O", 0.1725, 0.476, 0.7281], ["O", 0.469, 0.3538, 0.8381]]}, "definitions": "The barrier for holes is the channel's valence edge less the insulator's, and that for electrons is the insulator's conduction edge less the channel's. By our own rule, the glass's valence edge passes over one filled level for every 20 anions, which in oxides usually puts it 0.2 to 0.7 eV under the highest, and with nitrogen can put it further. Its conduction edge passes over up to as many empty levels that are spread over fewer than ten atoms.", "run_times": ["r²SCAN and HSE06 on the channel's crystal in our DFT code (4 atoms): 11 s on 16 vCPUs (Intel Xeon).", "melt, quench and vibrations of the glass with PET-MAD, 6 runs (105 atoms): 906 to 2,257 s each on 4 vCPUs (AMD EPYC, Intel Xeon).", "r²SCAN relaxation of the glass in our DFT code, 6 runs (105 atoms): 140 to 1,167 s each on 16 vCPUs (AMD EPYC, Intel Xeon).", "levels of the glass in our DFT code, once with HSE06 and twice with dielectric-dependent PBE0, 6 runs (105 atoms): 323 to 586 s each on 16 vCPUs (AMD EPYC, Intel Xeon).", "melt and quench of the insulator on the channel with PET-MAD, 10 runs (287 atoms): 722 to 1,549 s each on 16 vCPUs (AMD EPYC, Intel Xeon).", "r²SCAN relaxation of the stack in our DFT code, 10 runs (377 atoms): 422 to 838 s each on 16 vCPUs (AMD EPYC, Intel Xeon)."]}